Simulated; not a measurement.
{"formula": "Li3AlGeO5", "space_group": "Pna2_1", "property": "piezoelectric response", "method": {"name": "r²SCAN, from the Berry phases and stresses of strained cells, the Born charges and the vibrations at Γ, at 0 K", "program": "dft", "known_error": "In our tests of r²SCAN on three crystals like wurtzite, d₃₃ was 2 to 20% from the measured one, and a soft crystal's coefficients, or those whose electrons' and atoms' parts largely cancel, can be much further off."}, "notes": ["The coefficients are the independent ones of one domain, in Voigt's notation, with x along a and y in the plane of a and b. e is for a held strain, and d for a free crystal. Both change sign in the inverted crystal.", "The remaining notes are on the crystal's structure and ground state.", "The gap in r²SCAN is typically 20 to 30% too narrow, by our tests."], "values": {"largest_longitudinal_e_C_per_m2": 1.05, "largest_longitudinal_d_pC_per_N": 9.3, "largest_shear_d_pC_per_N": 11.7, "size_of_hydrostatic_d_pC_per_N": 1.2, "largest_longitudinal_g_mV_m_per_N": 126, "largest_thickness_coupling_k2_percent": 10.4, "largest_shear_thickness_coupling_k2_percent": 10.7, "largest_clamped_film_e31f_C_per_m2": 0.71, "largest_harvesting_figure_GPa": 7.4, "e_C_per_m2": {"e15": -0.23, "e24": -0.27, "e31": -0.35, "e32": -0.37, "e33": 1.05}, "d_pC_per_N": {"d15": -4.5, "d24": -4.5, "d31": -3.4, "d32": -4.7, "d33": 9.3}, "elastic_constants_GPa": {"C11": 162, "C12": 58.1, "C13": 49.9, "C22": 137, "C23": 49.6, "C33": 157, "C44": 59.0, "C55": 50.7, "C66": 50.8}}, "structure": {"cell": {"a": 5.381, "b": 15.744, "c": 4.874}, "sites": [["Li", "4a", 0.1607, 0.0036, 0], ["Li", "4a", 0.1652, 0.1987, 0.0027], ["Li", "4a", 0.1798, 0.5991, 0.0026], ["Al", "4a", 0.1738, 0.7983, 0.0033], ["Ge", "4a", 0.1604, 0.4029, 0.9987], ["O", "4a", 0.1396, 0.2113, 0.4079], ["O", "4a", 0.1471, 0.6032, 0.4003], ["O", "4a", 0.1831, 0.9928, 0.3965], ["O", "4a", 0.1851, 0.8094, 0.3674], ["O", "4a", 0.1877, 0.3909, 0.3634]], "relaxed_in": "r²SCAN", "starting_structure": "a calculated one from the Materials Project"}, "ground_state": {"method": "r²SCAN", "program": "dft", "energy_above_hull_meV_per_atom": 0, "magnetic_order": "none"}, "notes_on_the_results": {"notes": ["The longitudinal e is largest in size along c, at +1.05 C/m². Of that, −0.31 comes from the electrons with the atoms held, and +1.36 from the atoms' shifts.", "A plate's most nearly longitudinal thickness vibration has a coupling k² of up to 10.4%, with the plate's normal along c. Along it, the static permittivity with the cell held is 6.9, and the stiffness against stretching is 157 GPa. A shear thickness vibration's k² is up to 10.7%, with the normal along (x, y, z) = (0.00, 0.58, 0.82). Its motion is along (x, y, z) = (0.00, 0.84, −0.54), with an e of 0.59 C/m² in size and a stiffness at zero field of 49.9 GPa. The static permittivity along that normal is 6.5.", "In a film that its substrate holds in the plane, the transverse coefficient e₃₁,f, which is the charge on its faces for a stretch in the plane, is up to 0.71 C/m² in size, with the film's normal along c. With that normal, e₃₁,f is −0.71 C/m² for a stretch along (x, y, z) = (0.00, 1.00, 0.00), against −0.69 for one across that. Of the −0.71, +0.27 comes from the electrons with the atoms held, and −0.98 from the atoms' shifts. The harvesting figure e₃₁,f²/ε is up to 7.4 GPa, with the normal along c, where the film's relative permittivity is 7.7.", "In size, the largest longitudinal d is 9.3 pC/N, along c. The largest voltage coefficient g of a plate with electrodes on its faces, which is d over the free crystal's permittivity, both along its normal, is 126 mV m/N, along c. The largest shear coefficient of any cut is 11.7 pC/N in size, with the field along (x, y, z) = (0.00, 0.54, 0.84), and the shear in a plane that contains the field. The hydrostatic coefficient, which is the polarisation that an equal pressure on all sides gives, is 1.2 pC/N in size. For a field along the polar axis, in whichever sense gives the larger result, the least of the three principal strain coefficients is −4.7 pC/N."]}, "run_times": {"this_property": ["r²SCAN DFPT Γ-point phonons, permittivity and Born charges with their ground state (40 atoms, 24 k-points, further k-points of its own for the field's response): 76 s on 16 vCPUs (AMD EPYC).", "r²SCAN single point with Berry-phase polarisation (40 atoms, 50 k-points): 44 s on 4 vCPUs (Intel Xeon).", "r²SCAN single point with Berry-phase polarisation, 6 runs (40 atoms, 50 k-points): 7 to 20 s each on 16 vCPUs, summing to 66 s.", "Together these used 41 vCPU-minutes."]}}